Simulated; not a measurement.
{"formula": "Y5In2Si", "space_group": "Pbam", "property": "plasma frequency and Fermi velocity", "method": {"name": "r²SCAN", "program": "The DFT code and BoltzTraP2 26.3.1", "known_error": "In our tests on 28 metals, its plasma frequencies missed the measured ones by 13% in the median and were mostly too high, most of all in the magnets Fe and FeSn, at 1.7 and 2.6 times the measured."}, "notes": ["BoltzTraP2 interpolated the bands from 225 irreducible k-points. The sums over the Fermi surface are at 300 K, without spin–orbit coupling. The plasma frequency is Drude's, unscreened. All electrons are taken to have one mean free path λ, which isn't calculated. Correlations that make electrons heavier are left out."], "values": {"plasma_frequency_eV": 1.82, "rms_fermi_velocity_1e5_m_per_s": 2.47, "resistivity_times_mean_free_path_1e-16_ohm_m2": 39.1, "lowest_plasma_frequency_eV": 1.51, "highest_plasma_frequency_eV": 2.03, "resistivity_times_mean_free_path_along_best_axis_1e-16_ohm_m2": 33.9, "resistivity_times_mean_free_path_along_worst_axis_1e-16_ohm_m2": 55.5}, "structure": {"cell": {"a": 7.136, "b": 12.64, "c": 4.882}, "sites": [["Y", "2a", 0, 0, 0], ["Y", "4g", 0.1416, 0.2824, 0], ["Y", "4h", 0.17, 0.5855, 0.5], ["In", "4h", 0.0925, 0.838, 0.5], ["Si", "2c", 0, 0.5, 0]], "relaxed_in": "r²SCAN", "starting_structure": "a calculated one from the Alexandria database"}, "ground_state": {"method": "r²SCAN", "program": "dft", "energy_above_hull_meV_per_atom": 59, "magnetic_order": "none"}, "notes_on_the_results": {"notes": ["The plasma frequency is 2.03 eV along a, 1.90 along c and 1.51 along b, with a root mean square of 1.82. On their own k-mesh, these sums have 0.57 states per eV and atom at the Fermi level.", "The resistivity times λ is 33.9 × 10⁻¹⁶ Ω m² along a, 34.3 along c and 55.5 along b, with a harmonic mean of 39.1."]}, "run_times": {"this_property": ["r²SCAN single point with band energies, 5 runs (16 atoms, 96 k-points): from 11 s (bands at 42 k-points) to 80 s (bands at 320 k-points) on 16 vCPUs, summing to 3.4 min.", "BoltzTraP2, band interpolation and Boltzmann transport, 3 runs (16 atoms, 9 bands): from 3 s (42 irreducible k-points) to 3 s (225 irreducible k-points) on 4 vCPUs (AMD EPYC), summing to 9 s.", "Together these used 56 vCPU-minutes."]}}